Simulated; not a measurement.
{"formula": "Cu2GaAlSe4", "space_group": "I-4", "property": "phonon spectrum", "method": {"name": "harmonic phonons by finite displacements in r²SCAN", "program": "The DFT code for the forces and phonopy 4.13 for the interpolation, with our own scripts for the force constants and sums", "known_error": "In our tests of r²SCAN on insulators without moments, the highest optical frequency at Γ, without any longitudinal shift, was typically 1.3% from the measured one (91 crystals) and the entropy at 298 K 1.2% (62), with nine in ten within about 6 and 4%, but one soft polar mode was 30% too low."}, "notes": ["The force constants are from frozen waves at 4 distinct wavevectors, on a superlattice that is at least 11 Å across.", "The LO–TO splitting is from Born charges and ε∞ found by perturbation theory with r²SCAN.", "The optical frequencies at Γ are without the shift of the longitudinal modes.", "The sums over the modes are given whether or not the crystal survives to each temperature, and leave out anharmonicity and thermal expansion.", "An instability between the calculated wavevectors could be missed, as could a weak one to a uniform strain.", "The Debye temperature is that of a Debye spectrum with the same mean frequency, and can lie far from the usual one, which rests on the sound waves.", "The dispersion's lines are in the reciprocal axes of the conventional cell, and run from Γ up to the wave that doubles the primitive cell. A point with * is interpolated, which is least sure for the lowest branches, and can make a real mode imaginary. At ζ = 0 the longitudinal modes have their shift for that direction.", "Wavevectors q are in the reciprocal axes of the conventional cell.", "The remaining notes are on the crystal's structure and ground state.", "r²SCAN puts Cu's and Ag's filled d levels too high, so such a compound's gap is typically 0.6 to 1.1 eV too narrow, and can close."], "values": {"has_imaginary_modes": false, "highest_frequency_cm-1": 366, "optical_frequencies_at_gamma_cm-1": [65, 65, 85, 96, 104, 104, 157, 157, 179, 179, 184, 190, 190, 192, 207, 239, 239, 244, 348, 348, 348], "highest_longitudinal_frequency_at_gamma_cm-1": 366, "frequencies_at_zone_boundary_cm-1": {"q = (1/2, 1/2, 0)": [53, 54, 59, 60, 63, 70, 92, 96, 139, 144, 158, 162, 182, 183, 187, 191, 202, 208, 241, 244, 247, 352, 352, 361], "q = (0, 0, 1)": [56, 56, 66, 66, 74, 79, 84, 84, 118, 134, 161, 161, 188, 188, 188, 190, 198, 203, 242, 242, 256, 357, 357, 365], "q = (1/2, 0, 1/2)": [58, 59, 68, 74, 77, 88, 99, 101, 123, 132, 157, 160, 178, 187, 190, 192, 195, 200, 237, 248, 251, 341, 355, 363]}, "dispersion_cm-1": {"(ζ, 0, 0)": {"ζ = 0": [0, 0, 0, 65, 65, 85, 96, 104, 104, 157, 159, 179, 179, 184, 190, 192, 192, 207, 239, 244, 248, 348, 348, 365], "ζ = 1/4*": [36, 41, 61, 67, 69, 83, 93, 103, 104, 152, 156, 173, 179, 185, 190, 192, 195, 203, 238, 245, 250, 343, 351, 364], "ζ = 1/2*": [58, 62, 63, 69, 84, 89, 95, 100, 117, 142, 150, 164, 176, 188, 190, 191, 195, 200, 237, 247, 251, 341, 355, 362], "ζ = 3/4*": [58, 62, 65, 72, 78, 83, 85, 92, 125, 139, 151, 161, 181, 187, 189, 192, 195, 203, 241, 246, 252, 353, 358, 359], "ζ = 1": [56, 56, 66, 66, 74, 79, 84, 84, 118, 134, 161, 161, 188, 188, 188, 190, 198, 203, 242, 242, 256, 357, 357, 365]}, "(ζ, ζ, 0)": {"ζ = 0": [0, 0, 0, 65, 65, 85, 96, 104, 104, 157, 159, 179, 179, 184, 190, 192, 192, 207, 239, 244, 248, 348, 348, 365], "ζ = 1/8*": [24, 29, 47, 65, 68, 83, 94, 102, 105, 155, 157, 176, 180, 184, 188, 192, 195, 205, 240, 242, 250, 346, 350, 364], "ζ = 1/4*": [42, 54, 63, 68, 80, 86, 88, 94, 105, 150, 156, 171, 180, 184, 186, 194, 197, 204, 240, 241, 251, 344, 354, 361], "ζ = 3/8*": [54, 57, 61, 64, 71, 76, 88, 98, 122, 150, 157, 164, 179, 184, 188, 193, 199, 207, 241, 243, 248, 348, 355, 360], "ζ = 1/2": [53, 54, 59, 60, 63, 70, 92, 96, 139, 144, 158, 162, 182, 183, 187, 191, 202, 208, 241, 244, 247, 352, 352, 361]}, "(0, 0, ζ)": {"ζ = 0": [0, 0, 0, 65, 65, 85, 96, 104, 104, 157, 157, 179, 181, 184, 190, 190, 196, 207, 239, 239, 255, 348, 348, 366], "ζ = 1/4*": [18, 18, 33, 65, 65, 84, 94, 102, 102, 158, 158, 176, 180, 185, 190, 190, 197, 207, 239, 239, 255, 349, 349, 366], "ζ = 1/2*": [36, 36, 62, 65, 65, 82, 92, 96, 96, 159, 159, 164, 183, 187, 189, 189, 197, 207, 240, 240, 256, 352, 352, 365], "ζ = 3/4*": [51, 51, 65, 65, 73, 81, 89, 89, 102, 148, 160, 160, 186, 188, 188, 189, 198, 205, 241, 241, 256, 356, 356, 365], "ζ = 1": [56, 56, 66, 66, 74, 79, 84, 84, 118, 134, 161, 161, 188, 188, 188, 190, 198, 203, 242, 242, 256, 357, 357, 365]}}, "density_of_states": {"bin_width_cm-1": 20, "percent_of_modes": [0, 1, 7, 14, 12, 3, 2, 9, 5, 18, 4, 2, 10, 0, 0, 0, 0, 9, 4]}, "mean_frequency_cm-1": 171, "mean_frequency_by_element_cm-1": {"Cu": 118, "Ga": 174, "Al": 308, "Se": 163}, "debye_temperature_of_the_mean_frequency_K": 328, "widest_gap_cm-1": 85, "branch_groups": [{"branches": 18, "range_cm-1": [0, 209], "kinetic_energy_percent": {"Se": 55, "Cu": 33}}, {"branches": 3, "range_cm-1": [237, 256], "kinetic_energy_percent": {"Ga": 50, "Se": 50}}, {"branches": 3, "range_cm-1": [341, 366], "kinetic_energy_percent": {"Al": 81, "Se": 18}}], "zero_point_energy_meV_per_atom": 31.8, "vibrational_free_energy_meV_per_atom": {"50 K": 31, "100 K": 27, "200 K": 7, "298 K": -24, "600 K": -162, "1000 K": -403}, "vibrational_entropy_J_per_K_mol_atoms": {"50 K": 4.4, "100 K": 12.5, "200 K": 25.6, "298 K": 34.6, "600 K": 51.4, "1000 K": 64.0}, "isochoric_heat_capacity_J_per_K_mol_atoms": {"50 K": 7.9, "100 K": 15.6, "200 K": 21.5, "298 K": 23.3, "600 K": 24.5, "1000 K": 24.8}, "isochoric_specific_heat_at_298_K_J_per_g_K": 0.345, "mean_on_site_force_constant_N_per_m": {"Cu": 63, "Ga": 151, "Al": 166, "Se": 149}, "rms_displacement_along_one_axis_at_298_K_Å": {"Cu": 0.127, "Ga": 0.097, "Al": 0.096, "Se": 0.094}, "rms_displacement_along_one_axis_at_0_K_Å": {"Cu": 0.053, "Ga": 0.044, "Al": 0.052, "Se": 0.042}, "rms_displacement_by_axis_at_298_K_Å": {"Cu": {"c": 0.127, "perpendicular to c": 0.127}, "Ga": {"c": 0.096, "perpendicular to c": 0.098}, "Al": {"c": 0.094, "perpendicular to c": 0.097}, "Se": {"c": 0.095, "perpendicular to c": 0.094}}}, "structure": {"cell": {"a": 5.603, "c": 11.068}, "sites": [["Cu", "2a", 0, 0, 0], ["Cu", "2c", 0, 0.5, 0.25], ["Ga", "2b", 0, 0, 0.5], ["Al", "2d", 0, 0.5, 0.75], ["Se", "8g", 0.2483, 0.2494, 0.8741]], "relaxed_in": "r²SCAN", "starting_structure": "a calculated one from the Materials Project"}, "ground_state": {"method": "r²SCAN", "program": "dft", "energy_above_hull_meV_per_atom": 1, "magnetic_order": "none"}, "notes_on_the_results": {"notes": ["The zone's boundary is listed only where a wave doubles the cell. The softest mode there has 50% of its kinetic energy on Cu and 45% on Se. Cu moves furthest."]}, "run_times": {"this_property": ["r²SCAN single point (8 atoms, 288 k-points): 27 s on 4 vCPUs (AMD EPYC).", "r²SCAN single point, 58 runs: from 10 s (8 atoms, 288 k-points) to 41 s (16 atoms, 144 k-points) on 16 vCPUs (AMD EPYC), summing to 27 min.", "r²SCAN DFPT permittivity and Born charges with their ground state (8 atoms, 128 k-points, 432-point k-mesh for the density and further k-points of its own for the field's response): 2.7 min on 4 vCPUs (Intel Xeon 6975P-C).", "phonopy, phonon spectrum and thermal properties from given force constants (8 atoms): 3 s on 4 vCPUs (AMD EPYC).", "phonopy, phonon density of states from given force constants (8 atoms): 2 s on 4 vCPUs (AMD EPYC).", "phonopy, phonon dispersion from given force constants (8 atoms): 1 s on 4 vCPUs (AMD EPYC).", "Together these used 7.4 vCPU-hours."]}}